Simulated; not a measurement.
{"formula": "CuZnRhO4", "space_group": "Imma", "property": "lattice thermal conductivity", "of": {"temperature_K": 300}, "method": {"name": "the phonons' Boltzmann equation with three-phonon, four-phonon and isotope scattering but none by electrons or spins, and wave-like tunnelling between branches, on forces from r²SCAN", "program": "The DFT code, phono3py 4.13 and FourPhonon 1.3, with our own scripts for the force constants", "known_error": "In our test on six metals, against the lattice's part in published calculations that have the electrons' scattering, three came within 15% and three were about 2 to 4 times too high, and four carbides and nitrides that we checked for their high values were 4 to 9 times too high."}, "notes": ["The conductivity is a mean over directions, for the perfect lattice as it is at 0 K, whether or not that survives to this temperature.", "The force constants were fitted to the forces in 100 randomly displaced supercells, without the long-range forces of Born charges, which need a gap.", "The forces are those of the ferromagnetic state that was calculated, at 0 K. Heat that the spins carry is left out, and so is their scattering of phonons. That scattering would lower the lattice's part, above all where the spins are disordered.", "In r²SCAN the crystal has no gap, or one of under 0.1 eV. Heat that electrons carry, which is most of a good metal's, is left out, and so is their scattering of phonons. In our test, InAs, InSb and black phosphorus, whose calculated gaps are under 0.1 eV, came within 13% of their measured conductivities. Cu, TiC and θ-TaN came within 15% of the lattice's part in published calculations that have that scattering, but W was 4 times as high. Al was about 2 to 3.5 times as high as published even without it. TiN, HfN, TaC and NbC, which were checked for their high values, were 4 to 9 times as high as published lattice parts.", "The strongest bonds set the cubic forces' share, which says little of a loosely held atom.", "The carriers' medians are weighted by the heat that each mode carries, and that of the free path needn't be the product of the other two. These medians follow whichever modes still carry the heat, so more scattering can raise them.", "Branches are counted from the lowest at each wavevector.", "The phonons' mesh has 630 wavevectors, and a listed mode's share of the heat is that of all its equivalent wavevectors together. The modes nearest Γ also stand for the longer waves that the mesh misses, so their shares, and those of the lowest frequencies, depend on the mesh.", "Tunnelling between branches is in the conductivity, and is left out of the shares of the heat and of the medians.", "The crystal is taken as perfectly ordered, and any mixing of its elements on one kind of site, as in a solid solution, would usually lower the conductivity, and greatly if their masses differ widely.", "An element's sites are numbered in the order in which the structure lists them.", "The heat capacity and the diffusivity too are the vibrations' alone.", "The supercells' electrons are smeared by 0.2 eV, which weakens any anomaly that comes from the Fermi surface.", "Wavevectors q are in the reciprocal axes of the conventional cell.", "The remaining notes are on the crystal's structure and ground state.", "r²SCAN binds monovalent Cu in oxides too weakly against divalent Cu and the metal, by about 0.1 eV for each Cu atom in our test against measurement. So it makes Cu₂O unstable against CuO and Cu, though the real one is stable.", "Without a U, r²SCAN can turn an insulating oxide or halide with moments into a metal.", "r²SCAN can give a metal moments that are too large, or that the real one lacks, and can choose the wrong order."], "caution": "The crystal's structure or ground state is in some doubt; see the notes after the results.", "values": {"conductivity_W_per_m_K": 23, "conductivity_by_axis_W_per_m_K": {"a": 21, "b": 27, "c": 21}, "isotopically_pure_conductivity_W_per_m_K": 24, "conductivity_in_100_nm_grains_W_per_m_K": 9.8, "conductivity_by_axis_within_one_100_nm_grain_W_per_m_K": {"a": 8.5, "b": 12, "c": 8.8}, "frequency_below_which_heat_is_carried_in_100_nm_grains_cm-1": {"50%": 92, "90%": 221}, "percent_of_heat_by_the_lowest_three_branches_in_100_nm_grains": 74, "lattice_thermal_diffusivity_mm2_per_s": 7.7, "isochoric_heat_capacity_MJ_per_m3_K": 3.01, "heat_carriers": {"median_free_path_nm": 170, "median_speed_km_per_s": 3.3, "median_lifetime_ps": 40, "percent_of_heat_capacity_that_carries_half_the_heat": 0.58}, "frequency_below_which_heat_is_carried_cm-1": {"50%": 63, "90%": 144}, "percent_of_heat_by_frequency_cm-1": {"0 to 25": 6, "25 to 50": 30, "50 to 75": 25, "75 to 100": 17, "100 to 125": 10, "125 to 150": 2, "150 to 175": 1, "175 to 200": 3, "200 to 225": 2, "over 225": 4}, "percent_of_heat_by_branch": {"1": 26, "2": 41, "3": 22, "4": 1, "5": 1, "6": 0, "7 to 42": 9}, "modes_that_carry_the_most_heat": [{"branch": 2, "at": "q = (1/9, 0, 0)", "equivalent_wavevectors": 2, "frequency_cm-1": 20, "speed_km_per_s": 3.2, "lifetime_ps": 610, "percent_of_heat": 3.6}, {"branch": 2, "at": "q = (0, 1/7, 0)", "equivalent_wavevectors": 2, "frequency_cm-1": 27, "speed_km_per_s": 3.4, "lifetime_ps": 390, "percent_of_heat": 3.5}, {"branch": 2, "at": "q = (0, 0, 1/5)", "equivalent_wavevectors": 2, "frequency_cm-1": 27, "speed_km_per_s": 3.4, "lifetime_ps": 350, "percent_of_heat": 3.2}, {"branch": 1, "at": "q = (1/9, 1/7, 0)", "equivalent_wavevectors": 4, "frequency_cm-1": 34, "speed_km_per_s": 3.3, "lifetime_ps": 230, "percent_of_heat": 3.0}, {"branch": 1, "at": "q = (0, 0, 1/5)", "equivalent_wavevectors": 2, "frequency_cm-1": 26, "speed_km_per_s": 3.3, "lifetime_ps": 350, "percent_of_heat": 3.0}, {"branch": 2, "at": "q = (1/9, 1/7, 1/5)", "equivalent_wavevectors": 8, "frequency_cm-1": 44, "speed_km_per_s": 3.4, "lifetime_ps": 100, "percent_of_heat": 2.6}, {"branch": 3, "at": "q = (0, 1/7, 0)", "equivalent_wavevectors": 2, "frequency_cm-1": 54, "speed_km_per_s": 6.7, "lifetime_ps": 72, "percent_of_heat": 2.5}, {"branch": 3, "at": "q = (1/9, 0, 0)", "equivalent_wavevectors": 2, "frequency_cm-1": 40, "speed_km_per_s": 6.2, "lifetime_ps": 110, "percent_of_heat": 2.3}], "heat_capacity_weighted_anharmonic_linewidth_percent_of_frequency": 1.2, "cubic_forces_at_classical_thermal_displacements_percent_of_harmonic": 16, "four_phonon_percent_of_heat_carrying_phonons_scattering": 5, "tunnelling_percent_of_conductivity": 1}, "structure": {"cell": {"a": 5.875, "b": 6.013, "c": 8.392}, "sites": [["Cu", "4c", 0.25, 0.25, 0.25], ["Zn", "4e", 0, 0.25, 0.6315], ["Rh", "4a", 0, 0, 0], ["O", "8h", 0, 0.0227, 0.2402], ["O", "8i", 0.2299, 0.25, 1.0096]], "relaxed_in": "r²SCAN", "starting_structure": "a calculated one from the Alexandria database"}, "ground_state": {"method": "r²SCAN", "program": "dft", "energy_above_hull_meV_per_atom": 30, "magnetic_order": "ferromagnetic", "kind_of_order_is_decided_in_this_method": false}, "notes_on_the_results": {"notes": ["The conductivity would be 5% higher without four-phonon scattering, and 1% lower in the relaxation-time approximation.", "Our own correction for the longest sound waves, which phono3py's mesh samples poorly, gives 16% of the conductivity.", "The grains' walls are taken to scatter every phonon. The conductivity in grains includes 0.33 W/(m K) of tunnelling, which was calculated again with the walls' scattering added to the modes' widths. The values by axis within one grain include tunnelling.", "By the fitted force constants, the lowest optical mode at Γ is 152 cm⁻¹, moving the atoms mostly along c, with 84% of its kinetic energy on Zn and 16% on O (12% on O2); and the lowest mode of the waves that double the cell, at q = (1/2, 0, 1/2), is 75 cm⁻¹, with 46% of its kinetic energy on Rh, 21% on O (11% on O1 and 10% on O2), 21% on Zn and 13% on Cu. A mode can be low because its atoms are heavy, so these shares needn't show which atom is held most loosely.", "A separate calculation of its harmonic spectrum, by frozen waves, found no imaginary mode at its own wavevectors.", "The remaining notes are on the crystal's structure and ground state.", "The magnetic order is undecided, since the lowest states are too close to rank with confidence."]}, "run_times": {"this_property": ["Drawing of randomly displaced supercells: 2 s on 4 vCPUs (AMD EPYC).", "r²SCAN single point, 104 runs (spin-polarised): from 29 s (42 atoms, 36 k-points) to 2.8 min (70 atoms, 72 k-points) on 16 vCPUs, summing to 2.2 h.", "phono3py and FourPhonon, phonon Boltzmann transport with three-phonon scattering and randomly sampled four-phonon processes, after a fit of force constants to given forces (14 atoms, 630 three-phonon q-points): 3.8 min on 16 vCPUs (Intel Xeon).", "Together these used 36 vCPU-hours."]}}